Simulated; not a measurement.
{"formula": "Tl2SrMgCl6", "space_group": "R-3", "property": "Bader charges", "method": {"name": "r²SCAN+rVV10, with Bader's analysis of the density", "program": "our DFT code", "known_error": "In our tests on over 100 crystals, our DFT code's and VASP's mean charges of an element differed by 0.01 e in the median, and by about 0.3 e at most, in perchlorates, where our DFT code's match a calculation with all the electrons."}, "notes": ["A Bader charge is not an oxidation state: in a salt it's usually smaller, and in an alloy it also counts how the atoms share the space.", "Our own script averages the atoms' charges, and gives any maximum of the density on a bond between two like atoms of a non-metal or metalloid to those atoms.", "The values leave out spin–orbit coupling.", "The remaining notes are on the crystal's structure and ground state.", "Without spin–orbit coupling, the gap in r²SCAN+rVV10 of a halide of Tl or Pb is typically about 10% too narrow.", "With spin–orbit coupling a gap in r²SCAN+rVV10 is usually too narrow, so it needn't be nearer the real one than the gap without."], "values": {"mean_charges_e": {"Tl": 0.77, "Sr": 1.62, "Mg": 1.75, "Cl": -0.82}, "mean_basin_volumes_Å3": {"Tl": 32.8, "Sr": 18.3, "Mg": 5.4, "Cl": 31.9}}, "structure": {"cell": {"a": 7.505, "c": 17.266}, "sites": [["Tl", "6c", 0, 0, 0.2644], ["Sr", "3a", 0, 0, 0], ["Mg", "3b", 0, 0, 0.5], ["Cl", "18f", 0.032, 0.4393, 0.2493]], "relaxed_in": "r²SCAN+rVV10", "starting_structure": "a calculated one from the Alexandria database"}, "ground_state": {"method": "r²SCAN+rVV10", "program": "our DFT code", "energy_above_hull_meV_per_atom": 42, "magnetic_order": "none"}, "run_times": {"this_property": ["Our DFT code, r²SCAN+rVV10 single point with Bader charges (10 atoms, 5×5×5 k-mesh): 15 s on 4 vCPUs (Intel Xeon)."]}}